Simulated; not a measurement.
{"formula": "Y2FeIr2", "space_group": "Immm", "property": "electric field gradients and quadrupole couplings", "method": {"name": "r²SCAN", "program": "dft", "known_error": "These runs use the DFT code's usual PAW data, as the ground state did."}, "notes": ["The gradients are for atoms at rest. Vzz is the tensor's principal value of largest size. A coupling is the size of eQVzz/h, for the isotope's tabulated quadrupole moment Q (Stone, IAEA, INDC(NDS)-0833, 2021).", "Spin–orbit coupling is left out, which can move the gradients at and beside Ir. In our tests it moved some heavy elements' by next to nothing, and Bi's in Bi₂Se₃ by over half.", "The gradients are those of the magnetic state, whose order, uneven filling of the orbitals or slight distortion can give a site a gradient or an asymmetry that the structure's symmetry forbids. Where it makes a site's atoms differ, the largest is given. An NQR line leaves out the hyperfine field of that order, which would split it.", "The remaining notes are on the crystal's structure and ground state.", "r²SCAN puts the magnetic metals Cr, Fe and Co too low in energy beside many of their compounds, so one that has been made can seem unstable, most of all where that element is among its competing phases.", "r²SCAN can give a metal moments that are too large, or that the real one lacks, and can choose the wrong order."], "caution": "Some of these results are doubtful; see the notes after them.", "structure": {"cell": {"a": 4.06, "b": 5.721, "c": 8.515}, "sites": [["Y", "4i", 0, 0, 0.296], ["Fe", "2b", 0, 0.5, 0.5], ["Ir", "4g", 0, 0.2646, 0]], "relaxed_in": "r²SCAN", "starting_structure": "a calculated one from the Alexandria database"}, "values": {"sites": {"Y": {"Vzz_1e21_V_per_m2": -7.32, "asymmetry": 0.49}, "Fe": {"Vzz_1e21_V_per_m2": -4.6, "asymmetry": 0.45}, "Ir": {"Vzz_1e21_V_per_m2": -32.7, "asymmetry": 0.48, "Vzz_axis": "along b (towards a neighbouring Ir)", "isotope": "191Ir", "quadrupole_coupling_size_MHz": 645, "highest_NQR_line_MHz": 334}}}, "ground_state": {"method": "r²SCAN", "program": "dft", "energy_above_hull_meV_per_atom": 2, "magnetic_order": "antiferromagnetic"}, "notes_on_the_results": {"notes": ["By Löwdin's projections in the DFT code, Ir's d orbitals hold 8.16 electrons, and dxy + dx²−y² − (dxz + dyz)/2 − dz² is +0.15, with z along the axis of Vzz. These counts move charge from anions to cations, so they compare only between sites with like neighbours, and to about 0.03 electron. A positive imbalance makes Vzz more positive, but uneven p orbitals, which aren't counted, often outweigh it.", "The gradient at Ir is less sure than the known error says.", "At Y and Fe, a coarser mesh of k-points may change the gradient by up to a quarter, or by 0.04 × 10²¹ V/m² where it is small.", "The remaining notes are on the crystal's structure and ground state.", "In its magnetic order, a distortion strains the crystal by up to 0.2%, which is averaged out in the structure that is given."]}, "run_times": {"this_property": ["r²SCAN single point with electric field gradients (10 atoms, 2,100 k-points, spin-polarised): 3.9 min on 16 vCPUs (Intel Xeon).", "r²SCAN single point with electric field gradients on a coarser k-mesh as a check (10 atoms, 1,024 k-points, spin-polarised): 51 s on 16 vCPUs (Intel Xeon).", "r²SCAN single point (10 atoms, 540 k-points, spin-polarised): 49 s on 16 vCPUs (AMD EPYC).", "Together these used 90 vCPU-minutes."]}}